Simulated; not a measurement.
{"material": "La on GaN(0001)", "family": "contacts to nitride semiconductors", "design": {"semiconductor": "GaN", "face": "(0001)", "contact": "La"}, "name": "La on GaN(0001)", "semiconductor": "GaN", "semiconductor_face": "(0001)", "contact": "La", "contact_structure": "fcc", "contact_space_group": "Fm-3m", "spin": "none, so any magnetic order is left out", "terminating_element": null, "segregated_element": null, "method": "Periodic cells of alternating semiconductor and contact, each with two interfaces and its own orientation of the contact, which takes the strain. The learned potential PET-MAD chose each cell's endings and arrangement. Our DFT code then relaxed all but the semiconductor's middle in r²SCAN (PAW, 480 eV). A barrier joins r²SCAN's Fermi level to the bulk's HSE06 band edges through the electrostatic potential in that middle, with spin–orbit coupling in the valence edge. It is the named face's, and the interface energy is the mean of that face's and the opposite one's. The interface energy is against the bulk semiconductor and the strained contact, whose strain energy is the learned potential's, at the chemical potentials given, which are in the middle of any range that is left free, and against the pure element for any added atoms. That with no reservoir has each cell at the potentials that favour it least, of those that the two crystals allow. A relaxation has settled once its forces are under 0.12 eV/Å and the next step promises under 0.03 eV, or once they are under 0.35 eV/Å and two steps have gained under 0.03 eV.", "check_against_measurements": {"summary": "This method failed its comparison with measurements on such contacts. Against published electron barriers of 13 contacts on GaN and AlN, it was 1.16 eV off (root mean square), though studies of n-type and p-type layers differ by more than that among themselves. Within one study, the difference between two contacts was 1.00 eV off, which is worse than the 0.42 eV of predicting none. AlGaN₂, BN, most compounds and interface energies are unchecked. That comparison came before the search was made to favour stoichiometric faces, and a rerun of most of its cases was still worse than predicting none. The calculated gaps of GaN and AlN are 3.15 and 5.61 eV, against a measured 3.43 (Liu et al., MRS Proceedings) and 6.02 (Physical Review B 82, 075208, 2010). So these values are this method's, and aren't known to be a real contact's.", "properties": {}}, "notes": ["on this polar face the barrier is rough, as the potential's slope in the semiconductor's middle is followed in a straight line to the face", "every interface is clean and at 0 K; the search lets the outer 3 to 4 Å of each crystal mix, which for a reactive metal can take up most or all of the contact, as that may be only 11 Å thick", "the search is short and can miss the lowest arrangement, and the barriers have no image lowering or band bending", "the k-mesh is shifted to leave out the zone's centre, so states at a band's very edge aren't sampled; a negative barrier means that the Fermi level lies in the band, and its size is rough", "VASP supplied the band edges' small steps from the k-mesh to the true extrema, and the spin–orbit shift", "in choosing the cells, any more or less N than a stoichiometric face has was priced at whichever end of the semiconductor's range of chemical potentials favours it least", "the search could add or remove outer atoms, so the element that meets the contact needn't be the one that usually ends this face"], "caution": "Some of these results are doubtful; see the notes after them.", "electron_barrier_eV": 0.28, "hole_barrier_eV": 2.88, "hse06_band_gap_eV": 3.15, "interface_energy_J_per_m2": -0.53, "interface_energy_with_no_reservoir_J_per_m2": -0.13, "values_are": "means over the cells", "cells_without_a_result": 0, "barrier_standard_error_eV": 0.19, "barrier_standard_error_is": "from the 0.27 eV by which such a contact's cells usually scatter", "chemical_potentials_against_the_elements_eV": {"Ga": -0.65, "N": -0.65, "La": 0.0}, "cells": [{"contact_face": "(100)", "contact_strains_percent": [4.5, 0.5], "area_angstrom2": 44.0, "formula": "Ga41La18N44", "electron_barrier_eV": 0.44, "hole_barrier_eV": 2.72, "interface_energy_J_per_m2": -0.61, "rough_electron_barrier_at_the_opposite_face_eV": 0.45, "depth_of_the_deepest_atom_whose_bonding_differs_from_the_bulks_angstrom": 5.1, "k_mesh": [6, 4, 1], "largest_force_eV_per_angstrom": 0.105, "relaxation_settled": true, "thickest_mixed_layer_angstrom": 3.5, "contact_atoms": 18, "contact_atoms_over_3.6_angstrom_from_the_semiconductors": 6, "structure_from_the_learned_potential": {"lattice_angstrom": [[0.0, 5.523, 0.0], [-7.971, -2.761, 0.0], [-0.985, -1.127, 37.094]], "species": ["La", "La", "La", "N", "La", "La", "La", "N", "N", "N", "N", "Ga", "Ga", "Ga", "Ga", "Ga", "N", "N", "N", "N", "N", "Ga", "Ga", "Ga", "Ga", "Ga", "N", "N", "N", "N", "N", "Ga", "Ga", "Ga", "Ga", "Ga", "N", "N", "N", "N", "N", "Ga", "Ga", "Ga", "Ga", "Ga", "N", "N", "N", "N", "N", "Ga", "Ga", "Ga", "Ga", "Ga", "N", "N", "N", "N", "N", "Ga", "Ga", "Ga", "Ga", "Ga", "N", "N", "N", "N", "N", "Ga", "Ga", "Ga", "Ga", "Ga", "Ga", "N", "Ga", "N", "N", "Ga", "Ga", "N", "N", "Ga", "La", "N", "N", "La", "La", "Ga", "La", "N", "La", "N", "La", "La", "La", "La", "La", "La", "La"], "cartesian_positions_angstrom": [[-5.692, -1.715, -15.831], [-7.798, 1.077, -15.881], [-2.806, 1.022, -15.708], [-2.793, 1.478, -13.496], [-2.798, 3.764, -12.754], [-0.459, 1.192, -12.76], [-5.062, 0.935, -12.678], [-3.23, -0.089, -10.802], [-1.562, 2.754, -10.794], [-6.367, 0.038, -10.766], [-7.957, -2.685, -10.697], [-3.175, 1.784, -10.105], [-6.352, 1.922, -10.035], [-4.822, -0.996, -10.054], [-1.554, 4.614, -10.041], [-7.926, -0.835, -9.944], [-3.184, 1.834, -8.156], [-1.591, 4.603, -8.116], [-6.374, 1.844, -8.098], [-4.787, -0.931, -8.116], [-7.966, -0.903, -8.049], [-3.188, -0.002, -7.471], [-4.772, 2.755, -7.461], [-7.972, 2.761, -7.442], [-1.609, 2.767, -7.449], [-6.362, 0.009, -7.431], [-6.371, 0.003, -5.501], [-3.188, 0.001, -5.528], [-4.776, 2.76, -5.523], [0.0, -0.002, -5.507], [-1.6, 2.763, -5.512], [-0.0, 1.843, -4.865], [-4.776, -0.922, -4.864], [-6.372, 1.845, -4.861], [-1.596, 4.604, -4.864], [-3.188, 1.838, -4.863], [0.0, 1.841, -2.917], [-4.783, -0.92, -2.917], [-6.377, 1.841, -2.917], [-1.594, 4.602, -2.917], [-3.188, 1.841, -2.917], [-6.377, 0.0, -2.277], [-3.188, 0.0, -2.277], [-4.783, 2.761, -2.277], [0.0, 0.0, -2.277], [-1.594, 2.761, -2.277], [-6.377, 0.0, -0.32], [-3.188, 0.0, -0.32], [-4.783, 2.761, -0.32], [0.0, 0.0, -0.32], [-1.594, 2.761, -0.32], [0.0, 1.841, 0.32], [-4.783, -0.92, 0.32], [-6.377, 1.841, 0.32], [-1.594, 4.602, 0.32], [-3.188, 1.841, 0.32], [0.0, 1.841, 2.277], [-4.783, -0.92, 2.277], [-6.377, 1.841, 2.277], [-1.594, 4.602, 2.277], [-3.188, 1.841, 2.277], [-6.377, 0.0, 2.917], [-3.188, 0.0, 2.917], [-4.783, 2.761, 2.917], [0.0, 0.0, 2.917], [-1.594, 2.761, 2.917], [-6.292, 0.008, 4.894], [-3.238, -0.017, 4.913], [-4.812, 2.785, 4.899], [-0.022, 0.019, 4.783], [-1.595, 2.732, 5.033], [0.151, 1.803, 5.435], [-4.78, -0.956, 5.704], [-6.406, 1.85, 5.596], [-1.594, 4.688, 5.418], [-3.325, 1.797, 5.52], [-1.497, 2.676, 7.251], [-1.41, 4.557, 7.39], [-7.509, 2.48, 7.626], [-3.188, 1.8, 7.575], [0.143, 1.739, 7.483], [-6.404, -0.287, 8.705], [-2.897, -0.053, 8.209], [-4.666, -0.978, 7.774], [-6.329, 1.723, 9.005], [-4.667, 2.732, 8.677], [-1.833, 2.508, 10.148], [-2.226, 0.144, 10.055], [-4.163, 2.803, 10.724], [-4.244, -0.116, 11.02], [-6.904, 2.661, 11.178], [-0.703, 2.735, 12.736], [-3.874, 2.684, 13.333], [-3.751, -0.071, 13.46], [-1.271, -0.049, 13.682], [-6.271, 2.724, 13.675], [-6.162, -0.082, 14.056], [-1.306, 2.698, 16.407], [-6.384, 2.684, 16.045], [-3.673, -0.074, 16.137], [-0.976, 5.436, 18.807], [-6.526, -0.07, 18.769], [-3.778, 2.711, 18.853]]}, "structure_relaxed_in_r2scan": {"lattice_angstrom": [[0.0, 5.523, 0.0], [-7.971, -2.761, 0.0], [-1.049, -1.113, 37.231]], "species": ["La", "La", "La", "N", "La", "La", "La", "N", "N", "N", "N", "Ga", "Ga", "Ga", "Ga", "Ga", "N", "N", "N", "N", "N", "Ga", "Ga", "Ga", "Ga", "Ga", "N", "N", "N", "N", "N", "Ga", "Ga", "Ga", "Ga", "Ga", "N", "N", "N", "N", "N", "Ga", "Ga", "Ga", "Ga", "Ga", "N", "N", "N", "N", "N", "Ga", "Ga", "Ga", "Ga", "Ga", "N", "N", "N", "N", "N", "Ga", "Ga", "Ga", "Ga", "Ga", "N", "N", "N", "N", "N", "Ga", "Ga", "Ga", "Ga", "Ga", "Ga", "N", "Ga", "N", "N", "Ga", "Ga", "N", "N", "Ga", "La", "N", "N", "La", "La", "Ga", "La", "N", "La", "N", "La", "La", "La", "La", "La", "La", "La"], "cartesian_positions_angstrom": [[-5.619, -1.639, -15.833], [-7.896, 1.112, -15.893], [-2.765, 1.066, -15.755], [-2.719, 1.452, -13.5], [-2.755, 3.759, -12.853], [-0.399, 1.185, -12.793], [-5.047, 0.963, -12.691], [-3.236, -0.101, -10.769], [-1.555, 2.766, -10.765], [-6.353, 0.057, -10.724], [-7.988, -2.67, -10.652], [-3.162, 1.792, -10.126], [-6.391, 1.93, -10.038], [-4.828, -1.016, -10.071], [-1.578, 4.614, -10.045], [-7.932, -0.826, -9.956], [-3.187, 1.832, -8.144], [-1.594, 4.603, -8.094], [-6.377, 1.849, -8.083], [-4.789, -0.939, -8.102], [-7.97, -0.898, -8.039], [-3.194, -0.004, -7.485], [-4.773, 2.752, -7.463], [-7.975, 2.766, -7.451], [-1.613, 2.767, -7.456], [-6.361, 0.008, -7.447], [-6.371, 0.002, -5.498], [-3.19, 0.002, -5.522], [-4.778, 2.759, -5.51], [-0.001, 0.0, -5.501], [-1.601, 2.762, -5.505], [-0.001, 1.844, -4.872], [-4.778, -0.922, -4.871], [-6.375, 1.844, -4.868], [-1.599, 4.604, -4.872], [-3.19, 1.837, -4.868], [0.0, 1.841, -2.917], [-4.783, -0.92, -2.917], [-6.377, 1.841, -2.917], [-1.594, 4.602, -2.917], [-3.188, 1.841, -2.917], [-6.377, 0.0, -2.277], [-3.188, 0.0, -2.277], [-4.783, 2.761, -2.277], [0.0, 0.0, -2.277], [-1.594, 2.761, -2.277], [-6.377, 0.0, -0.32], [-3.188, 0.0, -0.32], [-4.783, 2.761, -0.32], [0.0, 0.0, -0.32], [-1.594, 2.761, -0.32], [0.0, 1.841, 0.32], [-4.783, -0.92, 0.32], [-6.377, 1.841, 0.32], [-1.594, 4.602, 0.32], [-3.188, 1.841, 0.32], [0.0, 1.841, 2.277], [-4.783, -0.92, 2.277], [-6.377, 1.841, 2.277], [-1.594, 4.602, 2.277], [-3.188, 1.841, 2.277], [-6.377, 0.0, 2.917], [-3.188, 0.0, 2.917], [-4.783, 2.761, 2.917], [0.0, 0.0, 2.917], [-1.594, 2.761, 2.917], [-6.298, 0.008, 4.878], [-3.228, -0.017, 4.899], [-4.81, 2.785, 4.884], [-0.021, 0.018, 4.776], [-1.596, 2.734, 4.965], [0.141, 1.802, 5.445], [-4.775, -0.953, 5.707], [-6.404, 1.848, 5.592], [-1.585, 4.666, 5.424], [-3.311, 1.804, 5.521], [-1.489, 2.66, 7.32], [-1.402, 4.545, 7.383], [-7.497, 2.459, 7.65], [-3.191, 1.808, 7.537], [0.141, 1.71, 7.45], [-6.406, -0.319, 8.734], [-2.904, -0.04, 8.2], [-4.64, -0.98, 7.735], [-6.335, 1.726, 9.045], [-4.681, 2.752, 8.671], [-1.876, 2.59, 10.212], [-2.302, 0.196, 10.034], [-4.187, 2.853, 10.727], [-4.27, -0.041, 11.048], [-6.88, 2.755, 11.194], [-0.794, 2.766, 12.828], [-3.902, 2.75, 13.463], [-3.789, -0.033, 13.495], [-1.318, -0.003, 13.73], [-6.307, 2.755, 13.67], [-6.181, -0.012, 14.096], [-1.214, 2.765, 16.475], [-6.461, 2.742, 16.065], [-3.737, -0.021, 16.223], [-1.089, 5.521, 18.786], [-6.549, -0.034, 18.843], [-3.761, 2.783, 19.124]]}}, {"contact_face": "(111)", "contact_strains_percent": [-1.5, -1.5], "area_angstrom2": 35.2, "formula": "Ga32La14N35", "electron_barrier_eV": 0.12, "hole_barrier_eV": 3.04, "interface_energy_J_per_m2": -0.45, "rough_electron_barrier_at_the_opposite_face_eV": 0.75, "depth_of_the_deepest_atom_whose_bonding_differs_from_the_bulks_angstrom": 5.2, "k_mesh": [6, 6, 1], "largest_force_eV_per_angstrom": 0.134, "relaxation_settled": false, "thickest_mixed_layer_angstrom": 1.7, "contact_atoms": 14, "contact_atoms_over_3.6_angstrom_from_the_semiconductors": 6, "structure_from_the_learned_potential": {"lattice_angstrom": [[6.377, 0.0, 0.0], [-3.188, 5.523, 0.0], [1.451, 1.111, 36.211]], "species": ["N", "La", "La", "N", "N", "N", "N", "Ga", "Ga", "Ga", "Ga", "N", "N", "N", "N", "Ga", "Ga", "Ga", "Ga", "N", "N", "N", "N", "Ga", "Ga", "Ga", "Ga", "N", "N", "N", "N", "Ga", "Ga", "Ga", "Ga", "N", "N", "N", "N", "Ga", "Ga", "Ga", "Ga", "N", "N", "N", "N", "Ga", "Ga", "Ga", "Ga", "N", "N", "N", "N", "Ga", "Ga", "Ga", "Ga", "Ga", "Ga", "N", "N", "N", "N", "Ga", "Ga", "N", "N", "La", "La", "La", "La", "La", "La", "La", "La", "La", "La", "La", "La"], "cartesian_positions_angstrom": [[-4.028, 5.388, -14.171], [-0.248, 1.706, -12.732], [3.033, 3.673, -12.499], [1.576, 2.749, -10.784], [-0.005, 0.014, -10.792], [-1.588, 2.749, -10.804], [3.209, 0.002, -10.804], [1.534, 4.639, -10.048], [-1.527, 4.636, -10.104], [3.195, 1.77, -10.073], [0.019, 1.855, -9.919], [1.596, 4.603, -8.112], [-1.589, 4.602, -8.142], [3.19, 1.839, -8.125], [0.003, 1.843, -8.041], [-0.003, 5.522, -7.459], [3.197, 5.502, -7.452], [1.616, 2.77, -7.444], [4.766, 2.775, -7.452], [0.003, -0.004, -5.513], [4.78, 2.764, -5.513], [-0.0, 5.522, -5.517], [1.599, 2.763, -5.509], [1.596, 4.604, -4.862], [3.19, 1.84, -4.861], [-1.592, 4.603, -4.86], [0.001, 1.841, -4.868], [1.594, 4.602, -2.917], [3.188, 1.841, -2.917], [-1.594, 4.602, -2.917], [0.0, 1.841, -2.917], [0.0, 0.0, -2.277], [4.783, 2.761, -2.277], [0.0, 5.522, -2.277], [1.594, 2.761, -2.277], [0.0, 0.0, -0.32], [4.783, 2.761, -0.32], [0.0, 5.522, -0.32], [1.594, 2.761, -0.32], [1.594, 4.602, 0.32], [3.188, 1.841, 0.32], [-1.594, 4.602, 0.32], [0.0, 1.841, 0.32], [1.594, 4.602, 2.277], [3.188, 1.841, 2.277], [-1.594, 4.602, 2.277], [0.0, 1.841, 2.277], [0.0, 0.0, 2.917], [4.783, 2.761, 2.917], [0.0, 5.522, 2.917], [1.594, 2.761, 2.917], [-0.004, -0.029, 4.874], [4.796, 2.742, 4.897], [-0.038, 5.538, 4.903], [1.619, 2.783, 4.861], [1.557, 4.627, 5.471], [3.198, 1.856, 5.547], [-1.603, 4.568, 5.536], [0.024, 1.826, 5.538], [1.172, 2.669, 7.621], [6.279, 0.302, 7.732], [-1.711, 4.633, 7.545], [3.041, 1.907, 7.565], [1.464, 4.668, 7.536], [-0.124, 1.881, 9.039], [3.034, 0.056, 8.223], [4.446, 2.959, 8.507], [3.913, 3.071, 10.374], [2.934, 0.156, 10.201], [1.813, 2.316, 10.663], [5.022, 0.812, 10.852], [-1.329, 4.387, 11.835], [2.667, 4.068, 14.582], [3.134, 0.582, 14.672], [-0.104, 2.078, 14.469], [1.135, 1.053, 17.085], [4.311, 2.764, 17.829], [1.169, 4.926, 17.954], [0.956, 2.729, 20.205], [-2.142, 4.739, 20.353], [4.612, 1.042, 21.818]]}, "structure_relaxed_in_r2scan": {"lattice_angstrom": [[6.377, 0.0, 0.0], [-3.188, 5.523, 0.0], [0.857, 1.375, 36.384]], "species": ["N", "La", "La", "N", "N", "N", "N", "Ga", "Ga", "Ga", "Ga", "N", "N", "N", "N", "Ga", "Ga", "Ga", "Ga", "N", "N", "N", "N", "Ga", "Ga", "Ga", "Ga", "N", "N", "N", "N", "Ga", "Ga", "Ga", "Ga", "N", "N", "N", "N", "Ga", "Ga", "Ga", "Ga", "N", "N", "N", "N", "Ga", "Ga", "Ga", "Ga", "N", "N", "N", "N", "Ga", "Ga", "Ga", "Ga", "Ga", "Ga", "N", "N", "N", "N", "Ga", "Ga", "N", "N", "La", "La", "La", "La", "La", "La", "La", "La", "La", "La", "La", "La"], "cartesian_positions_angstrom": [[-3.855, 5.432, -14.238], [-0.112, 1.709, -12.819], [3.084, 3.698, -12.533], [1.576, 2.753, -10.769], [-0.01, 0.012, -10.775], [-1.591, 2.75, -10.786], [3.189, -0.0, -10.733], [1.53, 4.632, -10.064], [-1.542, 4.627, -10.1], [3.186, 1.779, -10.085], [-0.002, 1.856, -9.954], [1.596, 4.598, -8.099], [-1.599, 4.598, -8.116], [3.187, 1.844, -8.108], [-0.002, 1.841, -8.052], [-0.005, 5.522, -7.478], [3.19, 5.504, -7.46], [1.609, 2.767, -7.456], [4.765, 2.771, -7.46], [-0.003, -0.001, -5.504], [4.778, 2.764, -5.504], [-0.004, 5.523, -5.514], [1.592, 2.762, -5.502], [1.589, 4.604, -4.874], [3.185, 1.84, -4.872], [-1.596, 4.604, -4.872], [-0.004, 1.842, -4.875], [1.594, 4.602, -2.917], [3.188, 1.841, -2.917], [-1.594, 4.602, -2.917], [0.0, 1.841, -2.917], [0.0, 0.0, -2.277], [4.783, 2.761, -2.277], [0.0, 5.522, -2.277], [1.594, 2.761, -2.277], [0.0, 0.0, -0.32], [4.783, 2.761, -0.32], [0.0, 5.522, -0.32], [1.594, 2.761, -0.32], [1.594, 4.602, 0.32], [3.188, 1.841, 0.32], [-1.594, 4.602, 0.32], [0.0, 1.841, 0.32], [1.594, 4.602, 2.277], [3.188, 1.841, 2.277], [-1.594, 4.602, 2.277], [0.0, 1.841, 2.277], [0.0, 0.0, 2.917], [4.783, 2.761, 2.917], [0.0, 5.522, 2.917], [1.594, 2.761, 2.917], [-0.011, -0.005, 4.896], [4.786, 2.744, 4.89], [-0.045, 5.521, 4.9], [1.648, 2.796, 4.822], [1.554, 4.618, 5.492], [3.192, 1.839, 5.548], [-1.621, 4.566, 5.556], [0.04, 1.86, 5.524], [1.117, 2.546, 7.596], [6.226, 0.008, 7.996], [-1.734, 4.559, 7.554], [3.009, 1.823, 7.536], [1.419, 4.565, 7.547], [-0.175, 1.71, 8.966], [3.009, -0.006, 8.283], [4.429, 2.831, 8.507], [3.878, 3.083, 10.325], [2.913, 0.13, 10.216], [1.782, 2.338, 10.673], [4.949, 0.823, 10.995], [-1.402, 4.381, 11.897], [2.771, 3.792, 14.486], [3.191, 0.314, 14.588], [-0.043, 1.807, 14.528], [1.716, 1.802, 17.488], [5.01, 3.577, 17.281], [1.627, 5.536, 17.897], [0.647, 3.413, 20.362], [-2.386, 5.106, 20.439], [4.265, 1.412, 21.582]]}}], "notes_on_the_results": {"notes": ["in cell 2 the two interfaces together hold much more N than the semiconductor's formula gives, as the search could add and remove atoms; a real contact with less N to draw on could have another barrier", "the relaxation of cell 2 stopped before it had settled, so those values aren't a fully relaxed interface's", "at electron barriers under 0.29 eV the Fermi level is inside r²SCAN's own conduction band, whose electrons may hold the barrier up", "in all of its cells the two crystals have mixed, so the interface isn't abrupt: the barrier there is that of the mixed layer found, and not of the contact's own crystal and face, and the interface energy includes the heat of that reaction, as far as this thin cell and short search let it go", "the search could add or remove atoms at the chemical potentials given, as if from a reservoir, and the interface energy includes what that gained; had the two crystals been their only source, with pure elements left over, the same cells would give −0.13 J/m², or less if those elements reacted in turn"]}, "run_times": ["structure search with the learned potential PET-MAD, 2 runs (81 to 103 atoms): 311 to 535 s each on 16 vCPUs (AMD EPYC, Intel Xeon).", "r²SCAN relaxation in our DFT code, 2 runs (81 to 103 atoms): 186 to 235 s each on 16 vCPUs (AMD EPYC).", "r²SCAN single point in our DFT code (103 atoms): 410 s on 16 vCPUs (AMD EPYC).", "r²SCAN single point in our DFT code (81 atoms): 96 s on 16 vCPUs (AMD EPYC)."]}